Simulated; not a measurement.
{"formula": "MnPd8Zn2", "space_group": "Immm", "property": "magnetic ground state among collinear orders", "method": {"name": "r²SCAN", "program": "dft", "known_error": "On metals of V to Ni other than oxides and halides in our tests, it told rightly whether a magnet has a net moment or is an antiferromagnet in 82 of 96, made strong magnets' net moments 14% too large on average, and gave moments to 13 of 22 that have no magnetic order. Its competing phases and elements may have used any of our builds. Put on one zero, their energies agreed within 0.13 meV per atom in nine of ten, but about one magnetic run in fifty ended in another state."}, "notes": ["The moments are spins alone, and a site's is that within a sphere whose radius is about 0.4 of its atom's shortest bond.", "A label such as Pd1 counts that element's sites, in the structure's order.", "Moments that are too large can reverse the polarisation's sign, as they do in iron.", "In our tests r²SCAN made most magnetic metals' net moments too large, a few by over half. A weak moment can be several times too large, and even a large one may not be real."], "caution": "Some of these results are doubtful; see the notes after them.", "structure": {"cell": {"a": 4.061, "b": 6.847, "c": 11.873}, "sites": [["Mn", "2a", 0, 0, 0], ["Pd", "4h", 0, 0.1967, 0.5], ["Pd", "4j", 0.5, 0, 0.1482], ["Pd", "8l", 0, 0.2792, 0.1591], ["Zn", "4i", 0, 0, 0.3066]], "relaxed_in": "r²SCAN", "starting_structure": "a calculated one from the Alexandria database"}, "values": {"magnetic_order": "ferromagnetic", "kind_of_order_is_decided_in_this_method": true, "net_moment_μB_per_formula_unit": 4.84, "magnetisation_T": 0.34, "site_moments_μB": {"Mn": 4.15, "Pd1": 0.09, "Pd2": 0.09, "Pd3": 0.07}, "spin_polarisation_at_fermi_level_percent": -17, "list_of_orders": [{"order": "spins opposed in all of the Mn–Mn pairs at 4.06 Å, none at 6.85 Å and half at 7.15 Å", "energy_meV_per_magnetic_atom": -1.5}, {"order": "parallel spins", "energy_meV_per_magnetic_atom": 0}, {"order": "spins opposed in none of the Mn–Mn pairs at 4.06 Å, all at 6.85 Å and half at 7.15 Å", "energy_meV_per_magnetic_atom": 1.5}, {"order": "spins opposed in all of the Mn–Mn pairs at 4.06 Å, all at 6.85 Å and half at 7.15 Å", "energy_meV_per_magnetic_atom": 9.5}]}, "ground_state": {"method": "r²SCAN", "program": "dft", "energy_above_hull_meV_per_atom": 73}, "notes_on_the_results": {"notes": ["By their coarse meshes of k-points, the list's energies can be several meV off.", "The polarisation is averaged over about 0.1 eV, and is negative since it favours the minority spin.", "This is the lowest state found from six collinear starts. The list's distances and energies, per Mn, are from rougher runs with fewer k-points, on the structure relaxed from parallel spins. With the two compared states relaxed and with the full k-points, the best other state lies 8.9 meV per Mn higher. The list leaves out further states, from +11.5 up."]}}